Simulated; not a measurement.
{"formula": "ZrNi5", "space_group": "F-43m", "property": "magnetic moments under pressure", "method": {"name": "r²SCAN, from cells of slightly less and more volume with the shape and atoms relaxed, at 0 K", "program": "dft", "known_error": "In our tests of r²SCAN on three strongly magnetic metals, the net moment's fall with pressure was within 12% of the measured one in two of them, but three times too small in YFe₂, and in 29 crystals whose d ln m/d ln V was 1 or more, another meta-GGA found no magnetic order in half, and typically differed by a factor of two in the rest."}, "notes": ["The remaining notes are on the crystal's structure and ground state.", "r²SCAN can give a metal moments that are too large, or that the real one lacks, and can choose the wrong order."], "structure": {"cell": {"a": 6.647}, "sites": [["Zr", "4a", 0, 0, 0], ["Ni", "4c", 0.25, 0.25, 0.25], ["Ni", "16e", 0.6235, 0.6235, 0.6235]], "relaxed_in": "r²SCAN", "starting_structure": "a calculated one from the Materials Project"}, "values": {"log_moment_slope_with_log_volume": 1.83, "hydrostatic_bulk_modulus_GPa": 197}, "ground_state": {"method": "r²SCAN", "program": "dft", "energy_above_hull_meV_per_atom": 0, "magnetic_order": "ferromagnetic"}, "notes_on_the_results": {"notes": ["With 2% less and more volume (steps of 0.02 in ln V), and the shape and atoms relaxed, in the same magnetic order, the pressure changes by +4.12 and −3.76 GPa, which is a bulk modulus of 197 GPa.", "The integral of the spin density's size, which is 0.41 μB per atom, changes by −3.76% when squeezed and by +3.54% when stretched, so d ln m/d ln V is 1.83. The net moment changes by −0.037 and +0.032 μB per formula unit."]}, "run_times": {"this_property": ["r²SCAN relaxation in a fixed cell, 3 runs (6 atoms, 11×11×11 k-mesh, spin-polarised): from 24 s (2 steps) to 32 s (3 steps) on 16 vCPUs (AMD EPYC), summing to 80 s."]}}